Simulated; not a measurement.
{"formula": "Fe3O2F2", "space_group": "Pmma", "property": "band gap", "method": {"name": "HSE06, without phonons or spin–orbit coupling", "program": "dft", "known_error": "In our tests on 44 magnetic insulators of 3d metals, HSE06 missed the measured gap, mostly an edge of absorption, by 0.7 eV on average, and was usually too wide."}, "notes": ["The least direct gap is taken within one spin.", "Coordinates of k are in the reciprocal axes of the conventional cell.", "The remaining notes are on the crystal's structure and ground state.", "r²SCAN+U can choose the wrong magnetic order, or give one to a crystal that really has none."], "caution": "Some of these results are doubtful; see the notes after them.", "structure": {"cell": {"a": 6.291, "b": 3.193, "c": 8.355}, "sites": [["Fe", "2a", 0, 0, 0], ["Fe", "2e", 0.25, 0, 0.3183], ["Fe", "2f", 0.25, 0.5, 0.7296], ["O", "4i", 0.0349, 0, 0.7683], ["F", "2f", 0.25, 0.5, 0.0172], ["F", "2f", 0.25, 0.5, 0.4783]], "relaxed_in": "r²SCAN+U (U = 2.5 eV on Fe)", "starting_structure": "a calculated one from the Materials Project"}, "values": {"band_gap_eV": 1.82, "gap_type": "between opposite spins", "valence_top_at": "zone-boundary point k = (0.5, 0, 0)", "conduction_bottom_at": "Γ", "least_direct_gap_eV": 2.14, "least_direct_gap_at": "Γ", "sizes_of_the_largest_moments_within_atomic_spheres_μB": {"Fe": 3.46}}, "ground_state": {"method": "r²SCAN+U", "program": "dft", "energy_above_hull_meV_per_atom": 57, "band_gap_eV": 1.2, "magnetic_order": "ferrimagnetic"}, "notes_on_the_results": {"notes": ["The valence top is in the spin of the positive moments, and the conduction bottom in the other.", "HSE06's state is the lower of two that were found with the d or f orbitals filled differently, by 9 meV per atom.", "The remaining notes are on the crystal's structure and ground state.", "Another structure of this formula, one from the Materials Project in space group P2_1/c, lies 12 meV per atom below the crystal.", "The lowest calculated mixture of competing phases rests on the fitted energy of Fe, with which that metal's compounds are usually off by 0.1 eV for each of its atoms, and seldom by over 0.3. Alloys and other metal-rich compounds of Fe are left out in r²SCAN+U, and one of them might lower the mixture.", "In its magnetic order, a distortion strains the crystal by up to 0.3% and shifts atoms by up to 0.02 Å, which is averaged out in the structure that is given."]}, "run_times": {"this_property": ["HSE06 single point with band energies, 2 runs (14 atoms, 48 k-points, bands at 5 k-points, spin-polarised): 29 to 44 s each on 16 vCPUs (AMD EPYC).", "PBEsol+U single point, 2 runs (14 atoms, 18 k-points, spin-polarised): 6 to 8 s each on 4 vCPUs (AMD EPYC).", "PBEsol+U search for the lowest filling of the orbitals (14 atoms, 18 k-points, spin-polarised, light settings): 1.9 min on 4 vCPUs (AMD EPYC).", "Together these used 28 vCPU-minutes."]}}